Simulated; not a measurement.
{"formula": "MgSnN2", "space_group": "I-42d", "property": "point defect", "of": {"defect": "Mg vacancy"}, "method": {"name": "HSE06 supercell at one k-point, with the atoms held where r²SCAN left them after a search in PBEsol, and corrected for its size", "program": "VASP 6.6.1, with our DFT code for the band gap and the permittivities, and pydefect 0.10.1 for the correction"}, "notes": ["Charges from +4 to −2 were calculated, in a supercell of 64 atoms whose images lie 9.7 Å apart. There, at one mean-value k-point, away from Γ, VASP relaxed 45 defect structures with PBEsol, and then, with r²SCAN, the best at each charge that the defect held. A relaxation stops, often at its first step in the second functional, once it is predicted to gain under 4 meV more in the first or 8 meV in the second, and that gain is counted. One that runs out of steps may have up to 50 meV left. The size correction (after Kumagai and Oba) uses a static permittivity of 9.3 to 10.2 by axis.", "Only the nearest neighbours are listed, so longer bonds may be left out.", "The remaining notes are on the crystal's structure and ground state.", "The gap in r²SCAN is typically 20 to 30% too narrow, by our tests."], "caution": "Some of these results are doubtful; see the notes after them.", "structure": {"cell": {"a": 4.83, "c": 9.564}, "sites": [["Mg", "4a", 0, 0, 0], ["Sn", "4b", 0, 0, 0.5], ["N", "8d", 0.254, 0.25, 0.125]], "relaxed_in": "r²SCAN", "starting_structure": "a calculated one from the Open Quantum Materials Database"}, "values": {"host_band_gap_eV": 2.18, "stable_charges": null, "transition_levels": [{"charges": "+3/+2", "above_valence_band_eV": 0.25, "below_conduction_band_eV": 1.93}, {"charges": "+2/-1", "above_valence_band_eV": null, "below_conduction_band_eV": null}, {"charges": "-1/-2", "above_valence_band_eV": 1.71, "below_conduction_band_eV": 0.47}]}, "ground_state": {"method": "r²SCAN", "program": "our DFT code", "energy_above_hull_meV_per_atom": 21, "magnetic_order": "none"}, "notes_on_the_results": {"notes": ["VASP then ran HSE06 on eight of the defect's structures and on the perfect cell, with the atoms held. Those are the states that were stable in r²SCAN or might become so, and the hybrid hasn't tested any other charge. The valence-band top is the perfect cell's highest level, moved by r²SCAN's step from its k-point to the true top, and the gap of 2.2 eV is HSE06's by our DFT code. These values leave out spin–orbit coupling, which hardly changes the ground state's gap.", "The study in r²SCAN has these doubts. The closed shell at a charge of 0 came out unstable beside a stable open one, from whose structure it wasn't started. So a lower form or spin of it may have been missed, and its energy and levels aren't settled. That charge may be the lowest in mid-gap, so the energy there isn't settled. The hybrid ran only on its structures, so a level beside a charge of 0 isn't settled here either.", "As the Fermi level rises through the gap, the defect's charge seems to go from +3 to +2, then −1, then −2. (+3/+2) lies 0.25 eV above the valence-band top and 1.93 eV below the conduction-band bottom. (+2/−1) isn't settled, and came out 1.39 eV above the valence-band top and 0.79 eV below the conduction-band bottom. It takes more than one electron at once (negative U), and there the charge +1 lies 0.53 eV higher and 0 lies 0.28 eV higher. (−1/−2) lies 1.71 eV above the valence-band top and 0.47 eV below the conduction-band bottom.", "Counting from the valence-band top, the study from r²SCAN's energies, in the same gap, has (+3/+2) at 0.32 eV; (+2/−1) at 1.30 eV; (−1/−2) at 1.77 eV. Not all of that study's levels are settled.", "At a charge of −2, its 4 nearest N (at first 2.10 Å away) move about 0.15 Å outwards. At a charge of −1, with one unpaired electron and 73% of the atoms' spin on one N, its 4 nearest N (at first 2.10 Å away) move about 0.2 Å outwards. At a charge of +2, one N atom nearby moves 2.3 Å, into the empty site, and then has 2 N at 1.29 to 1.43 Å, while one other N atom moves 2.2 Å towards the site, and 4 atoms have between them formed 3 N–N bonds of 1.29 to 1.43 Å. At a charge of +3, with one unpaired electron and 68% of the atoms' spin on two Sn and four N, one N atom nearby moves 2.4 Å, into the empty site, and then has 2 N at 1.29 to 1.42 Å, while one other N atom moves 2.1 Å towards the site, and 4 atoms have between them formed 3 N–N bonds of 1.29 to 1.42 Å.", "At a charge of +2, HSE06 leaves a force of 2.0 eV/Å, net of any in the perfect cell, on an atom, so that state might gain up to some tenths of an eV by relaxing.", "At a charge of 0 or above, the vacancy's holes can bond the anions around it in many ways. So further starting structures brought those anions together, or moved one towards the empty site. The most promising new structures, if any, were also relaxed in r²SCAN, and count where it finds them clearly lower. A still lower one isn't ruled out. That near the valence-band top, and at so high a charge, (+3/+2) may not lie in the gap at all, given the error of the correction for the cell's size.", "The remaining notes are on the crystal's structure and ground state.", "The crystal lies 21 meV per atom above another structure of this formula, one from the Materials Project in space group Pna2_1."], "on_the_method": {"known_error": "This sort of defect wasn't checked systematically, but donors' levels deeper than 0.1 eV were 0.3 eV from measured ones on average, and anion vacancies' 0.5 eV."}}, "run_times": {"this_property": ["Our DFT code, HSE06 single point (8 atoms, 147 k-points): 7.6 min on 16 vCPUs (AMD EPYC).", "Our DFT code, r²SCAN single point with band energies (8 atoms, 6×6×6 k-mesh, bands at 4 k-points): 8 s on 4 vCPUs (AMD EPYC).", "Our DFT code, r²SCAN DFPT Γ-point phonons, permittivity and Born charges with their ground state (8 atoms, 200 k-points, further k-points of its own for the field's response): 28 s on 16 vCPUs (AMD EPYC).", "pydefect, finite-size charge corrections, 59 runs: 2 to 5 s each on 4 vCPUs, summing to 2.3 min.", "Its runs, timed or not, include those on the perfect crystal, and the semilocal search for the defect's structures."]}}